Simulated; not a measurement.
{"formula": "NaOsO3", "space_group": "Pnma", "property": "vacancy", "of": {"defect": "Os vacancy", "charge": 0}, "method": {"name": "r²SCAN supercell, relaxed in a fixed cell", "program": "dft", "known_error": "In 25 pure metals the vacancy's energy was 0.3 eV from the measured one on average and up to 1.1 eV off, and five vacancies other than O's in compounds with a gap were 0.2 to 1.1 eV too low; no alloy or metallic compound was checked, and of magnetic compounds only two oxides, whose O vacancies were 0.3 and 0.9 eV too high."}, "notes": ["It is in an antiferromagnetic supercell of 80 atoms that repeats every 10.6 Å.", "In the compound the chemical potential of Os is at most its element's, and wherever it is lower, the vacancy costs less by as much.", "Only the neutral defect was calculated, though in a crystal with a gap a charged one may cost less.", "The values leave out spin–orbit coupling.", "The remaining notes are on the crystal's structure and ground state.", "A real form can lie above another if it is made at high pressure or temperature. DFT can also misrank two forms, as r²SCAN puts rutile above anatase, and hcp Co above bcc.", "With spin–orbit coupling a gap in r²SCAN is usually too narrow, so it needn't be nearer the real one than the gap without.", "The magnetic orders were compared without spin–orbit coupling, which is strong on Os, and can change which is lowest.", "r²SCAN can choose the wrong magnetic order, or give one to a crystal that really has none."], "caution": "Some of these results are doubtful; see the notes after them.", "values": {"formation_energy_with_its_atom_put_in_its_element_eV": 3.61, "the_same_with_no_atom_moved_eV": 6.92, "element_as": "hcp Os (space group P6_3/mmc)", "change_of_net_moment_muB": 2.0}, "structure": {"cell": {"a": 5.376, "b": 7.562, "c": 5.314}, "sites": [["Na", "4c", 0.0387, 0.25, 0.491], ["Os", "4a", 0, 0, 0], ["O", "4c", 0.4869, 0.25, 0.5813], ["O", "8d", 0.2087, 0.5413, 0.7071]], "relaxed_in": "r²SCAN", "starting_structure": "a calculated one from the Materials Project"}, "ground_state": {"method": "r²SCAN", "program": "dft", "energy_above_hull_meV_per_atom": 7, "magnetic_order": "antiferromagnetic"}, "notes_on_the_results": {"notes": ["Relaxing moves the nearest atoms: 6 O by 0.18 Å outwards on average.", "The crystal's gap in r²SCAN is 0.59 eV, and the vacancy leaves 0.3 electrons in it, about 0.2 eV above the valence band, and 5.0 empty states in it, about 0.3 eV above the valence band (from 0.0 to 0.5 eV in this cell). Further filled levels lie up to about 0.1 eV above the valence band.", "Many real oxides, nitrides and halides trap a hole on one or two anions beside a cation's vacancy, and a functional without exact exchange tends to spread it. So such a vacancy's empty levels may lie much deeper in the gap, and nothing here shows that it is a shallow acceptor.", "A learned potential (PET-OMat) gave DFT its first guess, and found no other low minimum by pushing the atoms around this vacancy. Eight further starting structures for DFT had a new bond or two between the vacancy's anions, or one anion moved into the empty site. Those gave no clearly lower form. Also relaxed: the same site from a starting structure with bonded anions, 3.14 eV higher (its largest move is O's 1.16 Å, its shortest new contact is O–O at 1.37 Å and its highest filled level lies about 0.2 eV above the valence band); the same site from a starting structure with bonded anions, 3.39 eV higher (its largest move is O's 1.10 Å, its shortest new contact is O–O at 1.39 Å and its highest filled level lies about 0.2 eV above the valence band).", "The remaining notes are on the crystal's structure and ground state.", "The crystal lies 7 meV per atom above another structure of this formula, one from our own calculations in space group P2_1/m.", "Without a U, the gap in r²SCAN of a compound with moments on an open d shell can be several times too narrow."]}, "run_times": {"this_property": ["The learned potential PET-OMat, relaxations of a supercell with a vacancy (79 atoms, 1 defect position): 75 s on 16 vCPUs (AMD EPYC).", "r²SCAN relaxation in a fixed cell, 10 runs (16 k-points, spin-polarised): from 61 s (80 atoms, 5 steps) to 5.4 min (79 atoms, 16 steps) on 16 vCPUs (AMD EPYC), summing to 27 min.", "r²SCAN single point, 13 runs (spin-polarised): from 7 s (20 atoms, 64 k-points) to 1.7 min (79 atoms, 48 k-points) on 16 vCPUs (AMD EPYC), summing to 12 min.", "Together these used 11 vCPU-hours.", "Its runs, timed or not, include those on the perfect crystal, but not any shared ones behind its element's energy."]}}